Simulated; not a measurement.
{"formula": "HfRhGe", "space_group": "Pnma", "property": "Bader charges", "method": {"name": "r²SCAN, with Bader's analysis of the density", "program": "our DFT code", "known_error": "In our tests on over 100 crystals, our DFT code's and VASP's mean charges of an element differed by 0.01 e in the median, and by about 0.3 e at most, in perchlorates, where our DFT code's match a calculation with all the electrons."}, "notes": ["A Bader charge is not an oxidation state: in a salt it's usually smaller, and in an alloy it also counts how the atoms share the space.", "Our own script averages the atoms' charges, and gives any maximum of the density on a bond between two like atoms of a non-metal or metalloid to those atoms.", "Electrons between the atoms, as in an electride, count as an atom's unless the density has a maximum there.", "The values leave out spin–orbit coupling."], "structure": {"cell": {"a": 6.544, "b": 3.966, "c": 7.556}, "sites": [["Hf", "4c", 0.024, 0.25, 0.1914], ["Rh", "4c", 0.1467, 0.25, 0.5671], ["Ge", "4c", 0.2637, 0.25, 0.8844]], "relaxed_in": "r²SCAN", "starting_structure": "a calculated one from the Materials Project"}, "values": {"mean_charges_e": {"Hf": 1.67, "Rh": -1.01, "Ge": -0.66}, "mean_basin_volumes_Å3": {"Hf": 13.8, "Rh": 18.5, "Ge": 16.7}}, "ground_state": {"method": "r²SCAN", "program": "our DFT code", "energy_above_hull_meV_per_atom": 0, "magnetic_order": "none"}, "run_times": {"this_property": ["Our DFT code, r²SCAN single point with Bader charges (12 atoms, 450 k-points): 49 s on 4 vCPUs (AMD EPYC)."]}}